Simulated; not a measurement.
{"formula": "Zr6Mn2Pt", "space_group": "Immm", "property": "magnetocrystalline anisotropy and orbital moments", "method": {"name": "r²SCAN with spin–orbit coupling, in the projected form, by second variation, summed by tetrahedra", "program": "dft", "known_error": "On 20 ferromagnetic metals in our tests, given their measured structures and orders, it had the measured easy direction for 16 and the anisotropy constant within a factor of two for 10, but another order can reverse its sign. r²SCAN has no unique form for spins that can tilt. On 60 random magnets with small cells, in the DFT code but with smearing, older PAW data and coarser k-meshes, the spin–orbit part in its multicollinear form, which we trust less, differed from the projected form's by a median of 21%, and had the other sign for 6. In the projected form, second variation came within 10% of self-consistent runs for 56 of the 58 of those that had both."}, "notes": ["These values belong to the calculated collinear order, which may well not be the real one, and another order would have others.", "The anisotropy is for 0 K, and includes the dipolar energy. We haven't tested the orbital moments against measurements.", "An element's sites are numbered as they come in the structure.", "The remaining notes are on the crystal's structure and ground state.", "r²SCAN can give a metal moments that are too large, or that the real one lacks, and can choose the wrong order."], "caution": "Some of these results are doubtful; see the notes after them.", "structure": {"cell": {"a": 8.932, "b": 8.708, "c": 9.268}, "sites": [["Zr", "8l", 0, 0.3048, 0.2422], ["Zr", "8m", 0.2115, 0, 0.1715], ["Zr", "8n", 0.2893, 0.3168, 0], ["Mn", "4g", 0, 0.1488, 0], ["Mn", "4i", 0, 0, 0.3633], ["Pt", "2b", 0, 0.5, 0.5], ["Pt", "2d", 0.5, 0, 0.5]], "relaxed_in": "r²SCAN", "starting_structure": "a calculated one from the Alexandria database"}, "values": {"anisotropy_constant_MJ_per_m3": 0.047, "anisotropy_energy_meV_per_magnetic_atom": 0.026, "easy_axis": "c", "hard_axis": "a", "direction_is_clear_of_the_k_point_error": false, "spin_magnetisation_T": 0.15, "orbital_moments_μB": {"spins along c": {"Zr1": -0.015, "Zr2": -0.008, "Zr3": -0.003, "Mn1": 0.011, "Mn2": 0.003, "Pt1": 0.003, "Pt2": 0.004}, "spins along b": {"Zr1": -0.011, "Zr2": -0.012, "Zr3": -0.013, "Mn1": -0.002, "Mn2": 0.0, "Pt1": 0.002, "Pt2": 0.022}}}, "ground_state": {"method": "r²SCAN", "program": "dft", "energy_above_hull_meV_per_atom": 112, "magnetic_order": "ferromagnetic"}, "notes_on_the_results": {"notes": ["Spin–orbit coupling is added to the collinear state by second variation. In r²SCAN the spin moments within atomic spheres are Zr1 −0.23, Zr2 −0.26, Zr3 −0.32, Mn1 2.78, Mn2 2.72, Pt2 −0.06 μB. The magnetic atoms are taken to be those of Mn1 and Mn2.", "The easiest direction comes out as c. Spins along b cost 0.0262 meV per magnetic atom more, and along a, the hardest, 0.0597. The barrier between the first two is K = 0.047 MJ/m³, to within about 0.029 from the k-points and how they are summed. K is too near its error, so which direction is easier isn't settled.", "In meV per magnetic atom, the energy along b less that along c is made of +0.0279 from spin–orbit coupling in second variation with smearing, −0.0186 from removing the smearing and +0.0169 from the dipolar fields between the atoms (without a sample's shape). Half the change in each element's spin–orbit energy is Zr +0.0537, Mn +0.1059, Pt −0.1029. That splits what two elements cause together equally between them, and would add up to the first part if second order were exact. Here the shares add up to +0.0567, which is far from it, so they are at best a rough guide to which element causes the anisotropy.", "Orbital moments are means over a site's atoms, projected on orthogonalised (Löwdin) atomic orbitals, in second variation, and positive where parallel to the atom's spin.", "The anisotropy field 2|K|/M would be 0.76 T and the hardness 1.57, but no field, magnetic hardness or energy product is given as a value, since K's sign isn't settled.", "The elements' parts add up to far more than the first part, as second order isn't enough, so second variation may be far off a self-consistent result.", "The dipolar part is summed over the spin density of the run without spin–orbit coupling. It leaves out each atom's field on itself, taking an atom to be all the points that lie nearest to it. With touching spheres as the atoms, it would be +0.0163 meV per magnetic atom, in place of +0.0169.", "In its projected form, r²SCAN sees the spin density only along the direction that is being tested, so a tilt of the spins away from that direction has no exchange field.", "By the DFT code's own check, second variation's spin–orbit part may be off even in sign, through terms of higher order in the coupling or too coarse a k-mesh.", "The finest k-mesh has 864 points. The directions' energies are summed on it by tetrahedra, which have no smearing but converge more slowly with the k-mesh. The density, the spin and orbital moments and the elements' shares have a Gaussian smearing of 0.1 eV. The PAW data and the cutoff, of 627 eV, are the defaults of the DFT code."]}, "run_times": {"this_property": ["r²SCAN single point (18 atoms, 108 k-points, spin-polarised): 51 s on 8 vCPUs (Intel Xeon).", "NumPy and SciPy, dipolar sum over the spin density: 13 s on 8 vCPUs (Intel Xeon).", "r²SCAN single point with force-theorem magnetic anisotropy, continued from the converged state (18 atoms, 108 k-points, 864-point k-mesh for the non-self-consistent bands, spin-polarised): 6.5 min on 8 vCPUs (Intel Xeon).", "Together these used 61 vCPU-minutes."]}}